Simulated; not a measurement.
{"series": "Binding of L, with a charge of −1, to give Rh(III) with 1 × L, at a net charge of +2", "what_changes": "the ligand L", "about": "These values are gathered from the members' own records, and the series may have further members that aren't given here. A pair of members is compared in the methods that have both. The methods disagree on it if two put it in opposite orders, each by more than any stated margin, and it's otherwise too close to tell if one is within that margin. Signs are counted likewise. A percentage is null where the mean size is within the margin. Agreement between methods doesn't show that they're right.", "quantities": [{"quantity": "log₁₀ K of binding, with 12 outer waters", "methods_and_checks": ["Single points in def2-TZVPD and SMD water, with any CCSD(T) in a local approximation (DLPNO) and near its basis limit, on B3LYP-D4's structures and vibrations of the lowest forms that a learned potential proposed, at 25 °C. Any CCSD(T) has ωB97M-V's outer waters. All methods share their arrangements, which scatter by about 6 kJ/mol a solute, so small differences between members may be chance. Against 553 binding constants that were measured, or follow from measured constants, ωB97M-V's values with 12 outer waters were 2.5 powers of ten off on average (50% of their mean size), with a mean error of +1.8. The other methods' average misses were: PBE0-D3(BJ) 3.3, r²SCAN-D4 2.9, CCSD(T) 2.5 (on 131). Between like-charged cases that differ only in the ion or the ligand, the 2741 changes were off by 67% of their measured mean size, and 92% of the 1754 of a power of ten or more had the right sign. Within one oxidation state, the 2708 changes were off by 67% of their measured mean size, and 92% of the 1736 of a power of ten or more had the right sign. The check of ωB97M-V, whose marks were 2 powers of ten, 50% and 85%, was missed."], "members": [{"member": "1,2,4-triazole, as C₂H₂N₃⁻", "note": "[Rh(H₂O)₆]³⁺ + C₂H₂N₃⁻ ⇌ [Rh(C₂H₃N₃)(OH)(H₂O)₄]²⁺ + H₂O.", "ωB97M-V": 16.5, "PBE0-D3(BJ)": 17.6, "r²SCAN-D4": 17.8, "CCSD(T)": 18.9}, {"member": "5-aminotetrazolate, as CH₂N₅⁻", "note": "[Rh(H₂O)₆]³⁺ + CH₂N₅⁻ ⇌ [Rh(CH₃N₅)(OH)(H₂O)₄]²⁺ + H₂O.", "ωB97M-V": 11.7, "PBE0-D3(BJ)": 12.3, "r²SCAN-D4": 12.7, "CCSD(T)": 12.5}, {"member": "acetate, as C₂H₃O₂⁻", "note": "[Rh(H₂O)₆]³⁺ + C₂H₃O₂⁻ ⇌ [Rh(C₂H₃O₂)(H₂O)₅]²⁺ + H₂O.", "ωB97M-V": 5.7, "PBE0-D3(BJ)": 5.9, "r²SCAN-D4": 5.9, "CCSD(T)": 7.4}, {"member": "acetylacetonate, as C₅H₇O₂⁻", "note": "[Rh(H₂O)₆]³⁺ + C₅H₇O₂⁻ ⇌ [Rh(C₅H₇O₂)(H₂O)₄]²⁺ + 2 H₂O.", "ωB97M-V": 17.2, "PBE0-D3(BJ)": 19.0, "r²SCAN-D4": 19.2, "CCSD(T)": 20.2}, {"member": "benzotriazole, as C₆H₄N₃⁻", "note": "[Rh(H₂O)₆]³⁺ + C₆H₄N₃⁻ ⇌ [Rh(C₆H₅N₃)(OH)(H₂O)₄]²⁺ + H₂O.", "ωB97M-V": 13.4, "PBE0-D3(BJ)": 13.6, "r²SCAN-D4": 14.4}, {"member": "chloride, as Cl⁻", "note": "[Rh(H₂O)₆]³⁺ + Cl⁻ ⇌ [RhCl(H₂O)₅]²⁺ + H₂O.", "ωB97M-V": 2.6, "PBE0-D3(BJ)": 3.6, "r²SCAN-D4": 3.2, "CCSD(T)": 6.0}, {"member": "glycinate, as C₂H₄NO₂⁻", "note": "[Rh(H₂O)₆]³⁺ + C₂H₄NO₂⁻ ⇌ [Rh(C₂H₄NO₂)(H₂O)₄]²⁺ + 2 H₂O. Its record lists a doubt.", "ωB97M-V": 18.1, "PBE0-D3(BJ)": 19.2, "r²SCAN-D4": 18.0, "CCSD(T)": 22.8}, {"member": "imidazole, as C₃H₃N₂⁻", "note": "[Rh(H₂O)₆]³⁺ + C₃H₃N₂⁻ ⇌ [Rh(C₃H₄N₂)(OH)(H₂O)₄]²⁺ + H₂O.", "ωB97M-V": 23.9, "PBE0-D3(BJ)": 24.6, "r²SCAN-D4": 24.7, "CCSD(T)": 26.3}, {"member": "nitrate, as NO₃⁻", "note": "[Rh(H₂O)₆]³⁺ + NO₃⁻ ⇌ [Rh(NO₃)(H₂O)₅]²⁺ + H₂O.", "ωB97M-V": 0.7, "PBE0-D3(BJ)": 1.9, "r²SCAN-D4": 2.8, "CCSD(T)": 3.2}, {"member": "pyrazole, as C₃H₃N₂⁻", "note": "[Rh(H₂O)₆]³⁺ + C₃H₃N₂⁻ ⇌ [Rh(C₃H₄N₂)(OH)(H₂O)₄]²⁺ + H₂O.", "ωB97M-V": 19.9, "PBE0-D3(BJ)": 20.3, "r²SCAN-D4": 20.2, "CCSD(T)": 21.8}], "agreement": {"margin": 0.5, "all methods": {"on_each_member's_sign": {"agree": 10, "disagree": 0}, "on_each_pair's_order": {"agree": 41, "disagree": 2, "too_close_to_tell": 2}}, "PBE0-D3(BJ) against ωB97M-V": {"on_each_member's_sign": {"agree": 10, "disagree": 0}, "on_each_pair's_order": {"agree": 44, "disagree": 0, "too_close_to_tell": 1}, "mean_difference": 0.83, "mean_absolute_difference_as_percent_of_the_mean_size": 6.4, "mean_absolute_difference_in_changes_between_members_as_percent_of_their_mean_size": 6.5}, "r²SCAN-D4 against ωB97M-V": {"on_each_member's_sign": {"agree": 10, "disagree": 0}, "on_each_pair's_order": {"agree": 42, "disagree": 1, "too_close_to_tell": 2}, "mean_difference": 0.92, "mean_absolute_difference_as_percent_of_the_mean_size": 7.2, "mean_absolute_difference_in_changes_between_members_as_percent_of_their_mean_size": 9.4}, "CCSD(T) against ωB97M-V": {"on_each_member's_sign": {"agree": 9, "disagree": 0}, "on_each_pair's_order": {"agree": 35, "disagree": 1}, "mean_difference": 2.53, "mean_absolute_difference_as_percent_of_the_mean_size": 19.6, "mean_absolute_difference_in_changes_between_members_as_percent_of_their_mean_size": 13.1}}}, {"quantity": "log₁₀ K of binding, with no outer waters", "methods_and_checks": ["Single points in def2-TZVPD and SMD water, with any CCSD(T) in a local approximation (DLPNO) and near its basis limit, on B3LYP-D4's structures and vibrations of the lowest forms that a learned potential proposed, at 25 °C. Each species' form was chosen by ωB97M-V, allowing for outer waters, and so needn't be its lowest without them, or in another method. Against 553 binding constants that were measured, or follow from measured constants, ωB97M-V's values with no outer waters were 9.3 powers of ten off on average (185% of their mean size), with a mean error of +9.3. The other methods' average misses were: PBE0-D3(BJ) 10.0, r²SCAN-D4 10.1, LC-ωPBE-D3(BJ) 10.4, CCSD(T) 9.1 (on 188). Between like-charged cases that differ only in the ion or the ligand, the 2741 changes were off by 121% of their measured mean size, and 93% of the 1754 of a power of ten or more had the right sign. Within one oxidation state, the 2708 changes were off by 120% of their measured mean size, and 93% of the 1736 of a power of ten or more had the right sign. The check of ωB97M-V, whose marks were 2 powers of ten, 50% and 85%, was missed."], "members": [{"member": "1,2,4-triazole, as C₂H₂N₃⁻", "note": "[Rh(H₂O)₆]³⁺ + C₂H₂N₃⁻ ⇌ [Rh(C₂H₃N₃)(OH)(H₂O)₄]²⁺ + H₂O.", "ωB97M-V": 27.8, "PBE0-D3(BJ)": 30.0, "r²SCAN-D4": 30.3, "LC-ωPBE-D3(BJ)": 30.2, "CCSD(T)": 30.1}, {"member": "5-aminotetrazolate, as CH₂N₅⁻", "note": "[Rh(H₂O)₆]³⁺ + CH₂N₅⁻ ⇌ [Rh(CH₃N₅)(OH)(H₂O)₄]²⁺ + H₂O.", "ωB97M-V": 21.5, "PBE0-D3(BJ)": 24.4, "r²SCAN-D4": 24.6, "LC-ωPBE-D3(BJ)": 24.0, "CCSD(T)": 22.3}, {"member": "acetate, as C₂H₃O₂⁻", "note": "[Rh(H₂O)₆]³⁺ + C₂H₃O₂⁻ ⇌ [Rh(C₂H₃O₂)(H₂O)₅]²⁺ + H₂O.", "ωB97M-V": 17.4, "PBE0-D3(BJ)": 18.7, "r²SCAN-D4": 19.8, "LC-ωPBE-D3(BJ)": 17.6, "CCSD(T)": 19.2}, {"member": "acetylacetonate, as C₅H₇O₂⁻", "note": "[Rh(H₂O)₆]³⁺ + C₅H₇O₂⁻ ⇌ [Rh(C₅H₇O₂)(H₂O)₄]²⁺ + 2 H₂O.", "ωB97M-V": 29.4, "PBE0-D3(BJ)": 30.8, "r²SCAN-D4": 32.0, "LC-ωPBE-D3(BJ)": 30.2, "CCSD(T)": 32.3}, {"member": "benzotriazole, as C₆H₄N₃⁻", "note": "[Rh(H₂O)₆]³⁺ + C₆H₄N₃⁻ ⇌ [Rh(C₆H₅N₃)(OH)(H₂O)₄]²⁺ + H₂O.", "ωB97M-V": 23.2, "PBE0-D3(BJ)": 25.2, "r²SCAN-D4": 25.8, "LC-ωPBE-D3(BJ)": 25.7}, {"member": "chloride, as Cl⁻", "note": "[Rh(H₂O)₆]³⁺ + Cl⁻ ⇌ [RhCl(H₂O)₅]²⁺ + H₂O.", "ωB97M-V": 16.3, "PBE0-D3(BJ)": 17.6, "r²SCAN-D4": 17.7, "LC-ωPBE-D3(BJ)": 16.8, "CCSD(T)": 19.6}, {"member": "glycinate, as C₂H₄NO₂⁻", "note": "[Rh(H₂O)₆]³⁺ + C₂H₄NO₂⁻ ⇌ [Rh(C₂H₄NO₂)(H₂O)₄]²⁺ + 2 H₂O. Its record lists a doubt.", "ωB97M-V": 31.2, "PBE0-D3(BJ)": 33.0, "r²SCAN-D4": 32.9, "LC-ωPBE-D3(BJ)": 32.9, "CCSD(T)": 35.9}, {"member": "imidazole, as C₃H₃N₂⁻", "note": "[Rh(H₂O)₆]³⁺ + C₃H₃N₂⁻ ⇌ [Rh(C₃H₄N₂)(OH)(H₂O)₄]²⁺ + H₂O.", "ωB97M-V": 34.7, "PBE0-D3(BJ)": 36.4, "r²SCAN-D4": 36.8, "LC-ωPBE-D3(BJ)": 37.2, "CCSD(T)": 37.1}, {"member": "nitrate, as NO₃⁻", "note": "[Rh(H₂O)₆]³⁺ + NO₃⁻ ⇌ [Rh(NO₃)(H₂O)₅]²⁺ + H₂O.", "ωB97M-V": 6.4, "PBE0-D3(BJ)": 6.8, "r²SCAN-D4": 8.8, "LC-ωPBE-D3(BJ)": 5.8, "CCSD(T)": 9.0}, {"member": "pyrazole, as C₃H₃N₂⁻", "note": "[Rh(H₂O)₆]³⁺ + C₃H₃N₂⁻ ⇌ [Rh(C₃H₄N₂)(OH)(H₂O)₄]²⁺ + H₂O.", "ωB97M-V": 34.4, "PBE0-D3(BJ)": 36.5, "r²SCAN-D4": 36.6, "LC-ωPBE-D3(BJ)": 37.0, "CCSD(T)": 36.3}], "agreement": {"margin": 0.5, "all methods": {"on_each_member's_sign": {"agree": 10, "disagree": 0}, "on_each_pair's_order": {"agree": 41, "disagree": 0, "too_close_to_tell": 4}}, "PBE0-D3(BJ) against ωB97M-V": {"on_each_member's_sign": {"agree": 10, "disagree": 0}, "on_each_pair's_order": {"agree": 44, "disagree": 0, "too_close_to_tell": 1}, "mean_difference": 1.71, "mean_absolute_difference_as_percent_of_the_mean_size": 7.1, "mean_absolute_difference_in_changes_between_members_as_percent_of_their_mean_size": 7.2}, "r²SCAN-D4 against ωB97M-V": {"on_each_member's_sign": {"agree": 10, "disagree": 0}, "on_each_pair's_order": {"agree": 44, "disagree": 0, "too_close_to_tell": 1}, "mean_difference": 2.3, "mean_absolute_difference_as_percent_of_the_mean_size": 9.5, "mean_absolute_difference_in_changes_between_members_as_percent_of_their_mean_size": 5.2}, "LC-ωPBE-D3(BJ) against ωB97M-V": {"on_each_member's_sign": {"agree": 10, "disagree": 0}, "on_each_pair's_order": {"agree": 43, "disagree": 0, "too_close_to_tell": 2}, "mean_difference": 1.51, "mean_absolute_difference_as_percent_of_the_mean_size": 6.7, "mean_absolute_difference_in_changes_between_members_as_percent_of_their_mean_size": 12.7}, "CCSD(T) against ωB97M-V": {"on_each_member's_sign": {"agree": 9, "disagree": 0}, "on_each_pair's_order": {"agree": 33, "disagree": 0, "too_close_to_tell": 3}, "mean_difference": 2.52, "mean_absolute_difference_as_percent_of_the_mean_size": 10.4, "mean_absolute_difference_in_changes_between_members_as_percent_of_their_mean_size": 11.0}}}, {"quantity": "the product's shortest bond from the centre to that ligand, in Å", "methods_and_checks": ["B3LYP-D4 in C-PCM water, with no outer waters. Each species' form was chosen by ωB97M-V, allowing for outer waters, and so needn't be its lowest without them, or in another method."], "members": [{"member": "1,2,4-triazole, as C₂H₂N₃⁻", "note": "In [Rh(C₂H₃N₃)(OH)(H₂O)₄]²⁺.", "B3LYP-D4": 1.991}, {"member": "5-aminotetrazolate, as CH₂N₅⁻", "note": "In [Rh(CH₃N₅)(OH)(H₂O)₄]²⁺.", "B3LYP-D4": 2.003}, {"member": "acetate, as C₂H₃O₂⁻", "note": "In [Rh(C₂H₃O₂)(H₂O)₅]²⁺.", "B3LYP-D4": 1.996}, {"member": "acetylacetonate, as C₅H₇O₂⁻", "note": "In [Rh(C₅H₇O₂)(H₂O)₄]²⁺.", "B3LYP-D4": 1.97}, {"member": "benzotriazole, as C₆H₄N₃⁻", "note": "In [Rh(C₆H₅N₃)(OH)(H₂O)₄]²⁺.", "B3LYP-D4": 1.997}, {"member": "chloride, as Cl⁻", "note": "In [RhCl(H₂O)₅]²⁺.", "B3LYP-D4": 2.313}, {"member": "glycinate, as C₂H₄NO₂⁻", "note": "In [Rh(C₂H₄NO₂)(H₂O)₄]²⁺.", "B3LYP-D4": 1.985}, {"member": "imidazole, as C₃H₃N₂⁻", "note": "In [Rh(C₃H₄N₂)(OH)(H₂O)₄]²⁺.", "B3LYP-D4": 1.992}, {"member": "nitrate, as NO₃⁻", "note": "In [Rh(NO₃)(H₂O)₅]²⁺.", "B3LYP-D4": 2.016}, {"member": "pyrazole, as C₃H₃N₂⁻", "note": "In [Rh(C₃H₄N₂)(OH)(H₂O)₄]²⁺.", "B3LYP-D4": 1.995}]}]}